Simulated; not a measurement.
{"formula": "Fe2ZnAl3", "space_group": "P4/mmm", "property": "magnetic ordering temperature, exchange couplings and magnons", "method": {"name": "r²SCAN linear response, with a classical Monte Carlo", "program": "The DFT code and UppASD 6.0.2"}, "notes": ["The spins are turned slightly, with all the electrons free to relax, and the energy is mapped on E = −Σ J e·e over pairs of unit vectors, so a positive J favours parallel spins.", "The Curie–Weiss temperature is much rougher than an ordering temperature, and can have the wrong sign where couplings compete.", "A coupling's neighbours are the number of such pairs that an atom of its first site has, on average.", "The remaining notes are on the crystal's structure and ground state.", "r²SCAN puts the magnetic metals Cr, Fe and Co too low in energy beside many of their compounds, so one that has been made can seem unstable, most of all where that element is among its competing phases.", "r²SCAN can give a metal moments that are too large, or that the real one lacks, and can choose the wrong order."], "caution": "Some of these results are doubtful; see the notes after them.", "structure": {"cell": {"a": 2.963, "c": 8.747}, "sites": [["Fe", "2g", 0, 0, 0.3346], ["Zn", "1a", 0, 0, 0], ["Al", "1d", 0.5, 0.5, 0.5], ["Al", "2h", 0.5, 0.5, 0.1906]], "relaxed_in": "r²SCAN", "starting_structure": "a calculated one from the Alexandria database"}, "values": {"neel_temperature_K": 568, "mean_field_temperature_K": 917, "curie_weiss_temperature_K": -1190, "model_keeps_the_order": true, "magnon_bandwidth_meV": 412, "fastest_magnon_speed_km_per_s": 120, "slowest_magnon_speed_km_per_s": 100, "mean_spins_with_what_they_induce_μB": {"Fe": 1.13}, "chief_couplings": [{"pair": "Fe–Fe", "distance_Å": 2.89, "neighbours": 1, "spins": "opposed", "J_meV": -52.4}, {"pair": "Fe–Fe", "distance_Å": 2.96, "neighbours": 4, "spins": "opposed", "J_meV": -56.7}, {"pair": "Fe–Fe", "distance_Å": 4.14, "neighbours": 4, "spins": "parallel", "J_meV": -5.4}, {"pair": "Fe–Fe", "distance_Å": 4.19, "neighbours": 4, "spins": "parallel", "J_meV": -6.0}, {"pair": "Fe–Fe", "distance_Å": 5.09, "neighbours": 4, "spins": "opposed", "J_meV": 3.3}, {"pair": "Fe–Fe", "distance_Å": 5.85, "neighbours": 1, "spins": "parallel", "J_meV": 9.3}, {"pair": "Fe–Fe", "distance_Å": 5.93, "neighbours": 4, "spins": "parallel", "J_meV": -6.1}, {"pair": "Fe–Fe", "distance_Å": 6.56, "neighbours": 4, "spins": "opposed", "J_meV": -3.5}]}, "ground_state": {"method": "r²SCAN", "program": "dft", "energy_above_hull_meV_per_atom": 81, "magnetic_order": "antiferromagnetic"}, "notes_on_the_results": {"notes": ["The state that began with all its spins parallel has lost its moments, and lies 73 meV per spin above this order in r²SCAN, which is far less than parallel spins do in the model. So its spins don't follow the model, and none of these values can be relied on.", "In this calculation it is a metal.", "All of one atom's couplings add up to: Fe +237 meV. In such a sum each counts as positive where it favours this order. The model fades them out between 12 and 24 Å, and each sum is of the faded ones, though the chief couplings are given whole. In the model, parallel spins lie 272 meV per spin above this order, with the structure held.", "In the model this order is stable against every small turn, so no spiral, canting or other order lies lower.", "Moments this small change their size as they turn, which the model leaves out, so the temperatures may be wrong by a factor of two or more. Couplings that oppose this order cancel 33% of those that favour it. The Monte Carlo's figure is sensitive to errors in that share.", "The magnons are from linear spin-wave theory without anisotropy. The higher magnons would be broadened by the electrons' spin flips. The model holds these small moments at a fixed size, so its magnons may be far off.", "The response is on a k-mesh of 576 points, with a smearing of 0.1 eV.", "A metal's distant couplings converge slowly. In our test on 142 metals of up to 16 atoms, by the force theorem, a k-mesh 1.5 times as fine, with the couplings faded out by 36 Å, changed the mean-field temperature by a median 1%. It changed those stiffnesses and magnon speeds that we would give as values by a median 3%, and one in ten by over 14%, and it reversed the order's stability against small turns in 9 of the metals."]}, "run_times": {"this_property": ["r²SCAN single point (12 atoms, 100 k-points, spin-polarised, light settings): 14 s on 4 vCPUs (Intel Xeon).", "r²SCAN single point with exchange couplings (12 atoms, 576 k-points, spin-polarised): 4.7 min on 8 vCPUs (Intel Xeon).", "UppASD, classical Heisenberg Monte Carlo temperature scan with the model's ground state and spin waves (4 spins and 3,036 couplings per cell, supercells of some thousands of spins): 7.9 min on 4 vCPUs (AMD EPYC).", "Together these used 70 vCPU-minutes."]}}